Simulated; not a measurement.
{"formula": "CaV2O6", "space_group": "P-31m", "property": "band gap", "method": {"name": "HSE06, without phonons or spin–orbit coupling, but for the values that name the coupling", "program": "dft", "known_error": "In our tests on 25 oxides of early transition metals to which it gave 2 to 4 eV, HSE06 missed the measured gap, mostly an edge of absorption, by 0.4 eV on average, and was usually too wide."}, "notes": ["HSE06's band edges were sought on its k-mesh, at points where the ground state's bands lie at or near their edges, and where its own levels pointed to a narrower gap. So a place that symmetry doesn't fix is usually taken from those bands, and is only rough.", "Coordinates of k are in the reciprocal axes of the conventional cell."], "structure": {"cell": {"a": 4.924, "c": 5.025}, "sites": [["Ca", "1a", 0, 0, 0], ["V", "2d", "1/3", "2/3", 0.5], ["O", "6k", 0.3786, 0, 0.2923]], "relaxed_in": "r²SCAN", "starting_structure": "a calculated one from the Open Quantum Materials Database"}, "values": {"band_gap_eV": 3.09, "gap_type": "indirect", "valence_top_at": "near k = (0.33, 0, 0)", "conduction_bottom_at": "near k = (0.33, 0.33, 0.21)", "least_direct_gap_eV": 3.22, "least_direct_gap_at": "near k = (0.63, −0.3, 0.06)", "band_gap_with_spin_orbit_eV": 3.09}, "ground_state": {"method": "r²SCAN", "program": "dft", "energy_above_hull_meV_per_atom": 88, "band_gap_eV": 2.03, "magnetic_order": "none"}, "notes_on_the_results": {"notes": ["Spin–orbit coupling doesn't change the gap in r²SCAN on this structure, and so is taken not to change HSE06's.", "The remaining notes are on the crystal's structure and ground state.", "The crystal lies 88 meV per atom above another structure of this formula, one from the Materials Project in space group C2/m."]}, "run_times": {"this_property": ["HSE06 single point with band energies (9 atoms, 96 k-points, bands at 5 k-points): 18 s on 16 vCPUs (AMD EPYC).", "r²SCAN+SOC single point with band energies (9 atoms, 96 k-points, with a search for the band edges over many further k-points): 6 s on 16 vCPUs (AMD EPYC).", "Together these used 6.4 vCPU-minutes.", "Of these, the runs added for a study of the band edges with spin–orbit coupling (methods run: r²SCAN+SOC) used 96 vCPU-seconds.", "A calculation may also rest on runs that weren't added for it."]}}